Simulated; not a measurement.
{"material": "amorphous SiO₂/largely crystalline HfO₂ with an oxide layer of 75% Ta and 25% Sr", "family": "dipole layers between amorphous silica and largely crystalline hafnia", "design": {"dopant": "Ta", "codopant": "Sr", "share": 25}, "added_cations_1e14_per_cm2": {"Sr": 1.81, "Ta": 5.44}, "method": "Learned potentials made this structure. NEP89 quenched the two films, and PET-MAD relaxed them, and then, with every mass set to 25 u, melted the middle of the stack at 5000 K, held it at 3200 K for 4.5 ps, cooled it to 1400 K in 9 ps and then to 100 K, and relaxed it. r²SCAN at 500 eV (PAW, Γ point, dipole correction) then relaxed it for up to 12 steps, towards 0.12 eV/Å. Atoms tagged 0 stayed where the potentials put them, and those tagged 2 moved as one body. The undoped stacks' and crystalline oxides' values were calculated beforehand in the DFT code, with the same PAW files. A threshold shift is the vacuum step of a blank, which is the same stack with a layer of HfO₂, less this stack's.", "check_against_measurements": "This method missed its check: for six elements, differences between mean shifts were 0.32 V off, where 0.25 was allowed and predicting no change gives 0.44. That supports a large change's direction, and not its size. The other quantities are unchecked. Measured with Sr alone, in other stacks: the most negative of five caps of unknown dose (Kirsch et al., Applied Physics Letters, 2008), whose shifts were 0.25 to 0.6 V in size (Sivasubramani et al., VLSI Symposium 2007).", "limits": "There is no silicon channel, gate metal or fixed charge, and the layer was put at the interface by hand. The potentials have no explicit long-range electrostatics. PET-MAD's energies favour large dipoles more than r²SCAN's do, so it probably exaggerates differences between layers. The slab's free faces can set its gap. The melt's height is fixed by an assumed volume for each oxide, which the added thickness mostly repeats.", "note": "This is one small glass. Its step scatters from glass to glass by 0.6 to 1.2 V, depending on the layer, so only the mean of many is a prediction. A state's shares are as the DFT code divides it among the atoms, and another division would give other shares.", "zero_of_the_shifts": "The blank only adds HfO₂ to HfO₂, which should shift nothing, yet its vacuum step lies 0.26 ± 0.05 V from that of the stack with no layer, for an unknown cause. So the zero of these shifts is unsure by about that much, and those from the blank were mostly more negative than the measured ones.", "threshold_shift_of_all_cells_V": {"mean": -0.465, "standard_error": 0.065, "cells": 127, "mean_from_the_stack_with_no_layer": -0.205}, "r2SCAN": {"vacuum_step_hafnia_less_silica_eV": 0.828, "slab_gap_eV": 2.31, "highest_filled_state_shares": {"O": 0.95, "Si": 0.0, "Hf": 0.05, "Sr": 0.0, "Ta": 0.0}, "lowest_empty_state_shares": {"O": 0.54, "Si": 0.46, "Hf": 0.0, "Sr": 0.0, "Ta": 0.0}, "threshold_shift_V": -2.468, "largest_force_left_eV_per_angstrom": 0.108, "dopants": {"Sr": {"effective_coordination_number": 4.86, "oxygen_bond_angstrom": 2.536, "share_of_its_oxygens_on_Si": 0.3, "share_of_its_oxygens_on_Hf": 0.7}, "Ta": {"effective_coordination_number": 4.88, "oxygen_bond_angstrom": 1.936, "share_of_its_oxygens_on_Si": 0.32, "share_of_its_oxygens_on_Hf": 0.57}}, "Si_O_Si_bridges": 43, "oxygens_on_one_Si": 10, "O_O_bonds": 0}, "HSE06_on_that_structure": {"vacuum_step_hafnia_less_silica_eV": 0.816, "slab_gap_eV": 3.288}, "structure_from_the_learned_potentials": {"cell_angstrom": [10.5, 10.5, 30.0], "elements": "O O Si O Si O Si O O O O Si O Si O O Si O O O O O O Si O O O O Si O O O Si Si Si O O Si O O Si O Si O O Si Si O O Si O Si Si O Si Si O O O O O O O O O O O Si O O Si Si O O Hf Hf O O O Hf Hf O O O O Hf Hf O Hf O Hf Hf O O O O O O O Hf Hf O O O O O O O O O Hf Hf O O O Hf Hf O O Hf O Hf O O O O Hf O Hf Hf O Hf Hf O O O O O Hf O Hf O O O O O O Sr O O O O Ta O Sr O Ta O Ta Ta O Ta O Ta O O O O O", "tags": "0000110011101101010100000011000010000101101100111010111101000110010010101112212211121221222121112122111121111221121212222122211122211222121212211111111111111111111111111", "positions_angstrom": [[2.664, 7.051, 7.699], [5.564, 3.476, 8.171], [6.219, 0.589, 7.201], [2.446, 10.055, 9.111], [3.419, 4.055, 13.672], [6.073, 1.984, 10.641], [6.163, 3.412, 6.67], [1.375, 8.033, 5.666], [5.264, 8.258, 14.49], [6.801, 7.132, 10.267], [8.973, 6.949, 15.079], [8.824, 4.387, 7.488], [6.513, 6.08, 14.603], [5.631, 3.406, 11.531], [7.292, 1.156, 8.313], [0.815, 5.587, 11.091], [5.41, 6.345, 6.177], [4.154, 6.972, 10.087], [6.736, 7.254, 5.867], [1.117, 8.098, 10.414], [0.376, 8.959, 7.918], [8.032, 5.595, 8.168], [9.531, 3.603, 8.729], [0.558, 3.048, 8.751], [3.46, 4.846, 8.749], [6.916, 9.828, 6.466], [5.976, 4.89, 10.8], [8.669, 2.077, 10.538], [0.179, 8.973, 6.32], [4.008, 6.889, 5.483], [3.392, 2.081, 8.771], [5.607, 4.732, 5.853], [0.894, 4.034, 11.594], [7.649, 8.38, 6.658], [3.836, 6.4, 8.626], [9.908, 4.815, 6.348], [5.872, 1.86, 6.204], [9.831, 7.974, 14.176], [5.21, 6.528, 7.775], [10.13, 7.437, 12.599], [8.596, 2.713, 12.062], [7.77, 8.082, 8.269], [5.517, 6.402, 10.889], [9.363, 6.93, 10.044], [9.162, 8.438, 6.021], [3.307, 0.58, 8.148], [7.974, 6.835, 9.232], [8.635, 1.409, 13.078], [9.965, 3.61, 12.27], [0.934, 4.253, 6.242], [2.088, 4.038, 12.678], [4.21, 3.451, 9.035], [7.358, 1.245, 10.03], [2.764, 6.6, 16.58], [1.413, 8.869, 9.094], [6.248, 7.301, 13.565], [0.987, 2.714, 5.621], [4.19, 3.389, 10.639], [1.383, 4.032, 7.772], [1.86, 5.415, 5.609], [4.829, 0.07, 7.897], [1.111, 3.097, 10.268], [7.52, 10.367, 11.006], [2.594, 0.757, 6.693], [7.766, 3.491, 6.689], [4.76, 3.473, 13.001], [0.278, 0.039, 5.813], [2.464, 6.873, 6.079], [5.241, 6.841, 12.394], [0.528, 1.597, 8.002], [0.034, 6.976, 11.134], [1.073, 1.298, 6.472], [5.264, 5.245, 19.116], [4.922, 1.589, 18.85], [8.745, 5.268, 20.382], [2.46, 8.738, 24.097], [0.99, 8.741, 22.703], [4.857, 7.037, 20.822], [8.961, 8.749, 22.496], [2.462, 1.736, 24.096], [8.695, 8.779, 20.404], [2.357, 10.486, 20.497], [7.588, 6.927, 20.53], [1.315, 10.489, 24.517], [6.796, 3.938, 16.89], [2.461, 5.234, 24.094], [10.378, 3.487, 22.981], [2.29, 1.737, 18.611], [7.715, 5.239, 24.081], [3.759, 6.987, 24.466], [5.124, 6.988, 22.991], [3.568, 1.713, 20.377], [3.758, 10.487, 24.472], [10.079, 0.126, 20.823], [2.82, 3.262, 14.97], [7.428, 8.805, 18.819], [8.961, 1.738, 22.499], [4.862, 3.4, 20.797], [0.993, 5.237, 22.698], [5.122, 10.488, 22.993], [3.644, 5.22, 20.387], [7.335, 8.266, 12.907], [4.894, 8.76, 18.889], [2.332, 7.034, 20.656], [3.707, 8.742, 22.51], [10.208, 5.208, 19.006], [0.47, 7.099, 17.406], [7.578, 3.669, 20.039], [2.369, 3.421, 20.595], [6.237, 8.739, 22.697], [5.125, 3.487, 22.99], [3.517, 8.726, 20.368], [10.155, 1.799, 18.862], [6.239, 1.736, 22.704], [10.064, 3.461, 20.856], [10.38, 6.988, 22.979], [1.631, 8.559, 16.63], [9.012, 6.991, 24.449], [6.568, 10.486, 24.515], [7.714, 8.74, 24.082], [8.965, 5.24, 22.496], [6.171, 7.115, 18.992], [1.314, 3.488, 24.517], [9.01, 10.491, 24.459], [3.711, 1.735, 22.51], [2.152, 8.591, 18.714], [0.864, 0.004, 19.106], [2.137, 5.316, 18.96], [7.716, 1.737, 24.086], [10.376, 10.491, 22.984], [3.759, 3.484, 24.466], [6.197, 10.448, 19.109], [8.71, 1.781, 20.327], [6.239, 5.239, 22.696], [6.57, 3.492, 24.512], [1.317, 6.986, 24.512], [4.099, 3.574, 17.458], [9.009, 3.49, 24.452], [0.948, 3.539, 19.186], [3.711, 5.234, 22.51], [5.985, 3.353, 18.675], [0.993, 1.739, 22.701], [6.57, 6.99, 24.51], [7.574, 0.056, 20.633], [1.139, 3.342, 17.051], [4.887, 10.472, 20.844], [9.109, 4.414, 15.877], [0.807, 5.38, 15.653], [7.453, 1.621, 18.599], [10.138, 6.929, 20.846], [3.637, 8.818, 16.026], [3.679, 5.56, 14.31], [4.296, 6.841, 15.662], [7.861, 6.141, 17.993], [8.971, 2.152, 16.683], [10.262, 8.747, 19.2], [7.75, 10.188, 12.931], [7.2, 3.447, 12.328], [7.695, 5.535, 16.225], [0.893, 6.923, 19.265], [6.135, 10.257, 16.87], [2.868, 2.496, 16.766], [6.256, 0.135, 14.005], [5.029, 10.121, 15.491], [3.81, 0.98, 15.879], [5.612, 6.707, 16.939], [0.814, 8.07, 14.836], [0.856, 10.329, 17.061], [9.234, 9.5, 13.967]]}, "structure_after_r2SCAN": {"cell_angstrom": [10.5, 10.5, 30.0], "elements": "O O Si O Si O Si O O O O Si O Si O O Si O O O O O O Si O O O O Si O O O Si Si Si O O Si O O Si O Si O O Si Si O O Si O Si Si O Si Si O O O O O O O O O O O Si O O Si Si O O Hf Hf O O O Hf Hf O O O O Hf Hf O Hf O Hf Hf O O O O O O O Hf Hf O O O O O O O O O Hf Hf O O O Hf Hf O O Hf O Hf O O O O Hf O Hf Hf O Hf Hf O O O O O Hf O Hf O O O O O O Sr O O O O Ta O Sr O Ta O Ta Ta O Ta O Ta O O O O O", "tags": "0000110011101101010100000011000010000101101100111010111101000110010010101112212211121221222121112122111121111221121212222122211122211222121212211111111111111111111111111", "positions_angstrom": [[2.664, 7.051, 7.699], [5.564, 3.476, 8.171], [6.219, 0.589, 7.201], [2.446, 10.055, 9.111], [3.511, 3.992, 13.56], [6.15, 1.924, 10.659], [6.163, 3.412, 6.67], [1.375, 8.033, 5.666], [5.584, 8.196, 14.431], [6.808, 7.111, 10.233], [9.026, 6.966, 15.006], [8.824, 4.387, 7.488], [6.698, 5.929, 14.391], [5.729, 3.368, 11.502], [7.292, 1.156, 8.313], [0.84, 5.525, 10.935], [5.41, 6.345, 6.177], [4.167, 6.952, 10.087], [6.736, 7.254, 5.867], [1.132, 8.08, 10.404], [0.376, 8.959, 7.918], [8.032, 5.595, 8.168], [9.531, 3.603, 8.729], [0.558, 3.048, 8.751], [3.46, 4.846, 8.749], [6.916, 9.828, 6.466], [6.013, 4.864, 10.752], [8.743, 2.056, 10.476], [0.179, 8.973, 6.32], [4.008, 6.889, 5.483], [3.392, 2.081, 8.771], [5.607, 4.732, 5.853], [0.967, 4.01, 11.53], [7.649, 8.38, 6.658], [3.836, 6.4, 8.626], [9.908, 4.815, 6.348], [5.872, 1.86, 6.204], [9.924, 7.913, 14.079], [5.21, 6.528, 7.775], [10.138, 7.298, 12.523], [8.693, 2.678, 12.008], [7.77, 8.082, 8.269], [5.538, 6.372, 10.864], [9.4, 6.926, 9.97], [9.162, 8.438, 6.021], [3.307, 0.58, 8.148], [7.99, 6.834, 9.219], [8.738, 1.356, 12.978], [10.065, 3.567, 12.238], [0.934, 4.253, 6.242], [2.214, 4.072, 12.525], [4.21, 3.451, 9.035], [7.428, 1.212, 10.002], [2.961, 6.585, 16.477], [1.401, 8.884, 9.105], [6.46, 7.218, 13.452], [0.987, 2.714, 5.621], [4.262, 3.345, 10.622], [1.383, 4.032, 7.772], [1.86, 5.415, 5.609], [4.829, 0.07, 7.897], [1.156, 3.031, 10.235], [7.659, 10.3, 10.857], [2.594, 0.757, 6.693], [7.766, 3.491, 6.689], [4.876, 3.394, 12.952], [0.278, 0.039, 5.813], [2.464, 6.873, 6.079], [5.319, 6.832, 12.363], [0.528, 1.597, 8.002], [0.067, 6.913, 11.061], [1.073, 1.298, 6.472], [5.326, 5.173, 18.833], [4.999, 1.501, 18.552], [8.805, 5.222, 20.043], [2.537, 8.672, 23.794], [1.067, 8.675, 22.4], [4.93, 6.975, 20.527], [9.038, 8.683, 22.193], [2.539, 1.67, 23.793], [8.782, 8.718, 20.114], [2.43, 10.419, 20.246], [7.657, 6.884, 20.315], [1.392, 10.424, 24.215], [6.888, 3.857, 16.628], [2.538, 5.168, 23.791], [10.455, 3.422, 22.678], [2.378, 1.635, 18.365], [7.792, 5.174, 23.778], [3.836, 6.921, 24.164], [5.201, 6.923, 22.688], [3.658, 1.63, 20.1], [3.835, 10.422, 24.169], [10.159, 0.052, 20.522], [2.839, 3.152, 14.76], [7.51, 8.717, 18.537], [9.038, 1.673, 22.196], [4.957, 3.317, 20.477], [1.07, 5.171, 22.395], [5.199, 10.422, 22.691], [3.712, 5.14, 20.089], [7.499, 8.181, 12.704], [4.974, 8.689, 18.596], [2.41, 6.972, 20.356], [3.784, 8.676, 22.208], [10.319, 5.15, 18.706], [0.601, 7.053, 17.119], [7.658, 3.59, 19.773], [2.461, 3.347, 20.311], [6.314, 8.674, 22.395], [5.202, 3.422, 22.688], [3.6, 8.675, 20.084], [10.239, 1.729, 18.576], [6.316, 1.671, 22.401], [10.139, 3.404, 20.548], [10.457, 6.923, 22.677], [1.761, 8.527, 16.395], [9.089, 6.926, 24.146], [6.645, 10.421, 24.213], [7.791, 8.674, 23.78], [9.042, 5.175, 22.193], [6.246, 7.043, 18.795], [1.391, 3.423, 24.215], [9.087, 10.426, 24.156], [3.788, 1.67, 22.207], [2.245, 8.572, 18.446], [0.951, -0.067, 18.847], [2.226, 5.236, 18.67], [7.793, 1.672, 23.784], [10.453, 10.426, 22.681], [3.836, 3.418, 24.164], [6.292, 10.373, 18.829], [8.79, 1.722, 20.035], [6.316, 5.174, 22.394], [6.646, 3.426, 24.209], [1.394, 6.92, 24.209], [4.171, 3.48, 17.184], [9.086, 3.424, 24.149], [1.023, 3.473, 18.929], [3.788, 5.169, 22.208], [6.06, 3.266, 18.429], [1.07, 1.674, 22.399], [6.647, 6.925, 24.208], [7.661, -0.009, 20.341], [1.226, 3.234, 16.811], [4.97, 10.4, 20.544], [9.249, 4.371, 15.702], [0.99, 5.292, 15.51], [7.536, 1.557, 18.31], [10.214, 6.865, 20.534], [3.726, 8.743, 15.666], [3.763, 5.49, 14.187], [4.445, 6.788, 15.491], [7.968, 5.954, 17.909], [9.084, 2.052, 16.4], [10.344, 8.672, 18.896], [7.886, 10.102, 12.785], [7.317, 3.453, 12.243], [7.816, 5.448, 16.082], [0.979, 6.855, 18.991], [6.248, 10.214, 16.616], [2.948, 2.357, 16.555], [6.357, 0.087, 13.75], [5.154, 10.064, 15.235], [3.89, 0.883, 15.605], [5.813, 6.629, 16.712], [0.951, 7.978, 14.607], [0.97, 10.29, 16.778], [9.358, 9.451, 13.843]]}, "run_times": ["melt and quench of 2 cells with the learned potential PET-MAD, 64 runs (169 atoms): 2,132 to 3,980 s each on 4 vCPUs (AMD EPYC, Intel Xeon).", "r²SCAN relaxation, 128 runs (169 atoms): 130 to 752 s each on 16 vCPUs (AMD EPYC, Intel Xeon).", "HSE06 single point, 4 runs (169 atoms): 419 to 652 s each on 16 vCPUs (AMD EPYC)."]}